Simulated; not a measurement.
{"property": "energy of a planar fault", "host": "CdSe", "host_structure": "zinc-blende", "fault": "extrinsic stacking fault on (1 1 1)", "series": ["The extrinsic stacking fault on (1 1 1) in zinc-blende crystals", "Planar faults in zinc-blende CdSe"], "definition": "The energy is the excess over the perfect crystal, for each unit of the fault's area. A negative energy means that the faulted crystal lies below the perfect one.", "method": "r²SCAN, with plane waves and PAW, in a periodic cell of 32 atoms with no vacuum, and one fault in its 57 Å. The stacking defines the structure, so none was searched for. The atoms and the cell relaxed along the normal, keeping the threefold symmetry. The plane waves faded out smoothly about a cutoff of 450 eV, with Gaussian smearing of 0.01 eV, and energies are taken to zero width. It was relaxed on 6×6×1 k-points, and its energy is on 11×11×1. The DFT code's search for lower electronic states ran on each final structure, and included magnetic ones. HSE06, PBEsol and LDA repeated it as single points on r²SCAN's structures, at 300, 300 and 300 eV. The structures were scaled by 0.992 for PBEsol and 0.980 for LDA, which brings the pure host to that functional's own volume. HSE06 took the coarser mesh, and its energies add r²SCAN's change from that to the finer one. TASK gave band edges alone. There is no spin–orbit coupling, and no vibration or temperature. Neighbours are listed out to 3.24 Å, or to 1.22 times the nearest one's distance if that is more.", "known_errors": "Against measured intrinsic, I2 and single Shockley faults in 20 semiconductors, the median error was 10% (6 mJ/m²) in r²SCAN, 11% in HSE06, 18% in PBEsol and 29% in LDA. r²SCAN missed by a factor of 1.7 to 4.6 in ZnO, where it was low, and in GaN, InN, BeO, ZnS and ZnSe, where it was high. Other stackings' energies weren't checked. Cells half as long again moved 14 faults' energies by 1.2 mJ/m² (0.5%) on average, and at most by 9 (2.5%).", "fault_energy_mJ_per_m2": {"r2SCAN": -1.2, "HSE06": -1.0, "PBEsol": 3.2, "LDA": 6.0}, "agreement": "A method is within 2 of zero, so the sign is unsure. They span 7.2, or 253% of their mean size.", "band_edges": {"about": "These are one-electron levels of the repeated cell, with no exciton. Each shift is from the perfect crystal's edge, aligned by the atoms' potentials midway between faults, and a narrowing over the gap means that the bands overlap. r²SCAN looked for the edges at the crystal's valleys and along lines of the plane's zone, and the other functionals took its best k-points, which are in the cell's first two reciprocal vectors. A share is a level's within 6 Å of a fault's middle, where 25% of the atoms lie. A level that the fault binds weakly or repels depends on the faults' spacing, and on the field that their steps of potential leave between them. A shift away from the gap comes from the repetition, and a lone fault has none. Against 12 measured falls of an exciton's energy at stacking faults, HSE06's narrowing had a median error of 23% (0.03 eV). It was within 15% for six of seven faults in 4H-SiC and 78% too large for the (4,1) fault, and 31 to 52% too small in GaN, ZnO and GaAs. Other boundaries' levels weren't checked. Cells half as long again moved five narrowings by 0.02 eV (14%) on average, and more than doubled 3C-SiC's, which is polar.", "HSE06": {"perfect_gap_eV": 1.486, "narrowing_eV": -0.004, "last_filled_level": {"shift_eV": 0.003, "share_near_a_fault": 0.28, "k_in_the_plane": [0.0, 0.0]}, "first_empty_level": {"shift_eV": 0.007, "share_near_a_fault": 0.22, "k_in_the_plane": [0.0, 0.0]}}, "r2SCAN": {"perfect_gap_eV": 1.046, "narrowing_eV": -0.003, "last_filled_level": {"shift_eV": 0.005, "share_near_a_fault": 0.28, "k_in_the_plane": [0.0, 0.0]}, "first_empty_level": {"shift_eV": 0.007, "share_near_a_fault": 0.22, "k_in_the_plane": [0.0, 0.0]}}, "TASK": {"perfect_gap_eV": 2.027, "narrowing_eV": -0.002, "last_filled_level": {"shift_eV": 0.006, "share_near_a_fault": 0.27, "k_in_the_plane": [0.0, 0.0]}, "first_empty_level": {"shift_eV": 0.009, "share_near_a_fault": 0.21, "k_in_the_plane": [0.0, 0.0]}}, "agreement_on_the_narrowing": "Every method is within 0.01 of zero."}, "rise_in_an_electron's_potential_energy_across_the_fault_towards_the_cation_face_eV": {"r2SCAN": 0.054, "HSE06": 0.056, "PBEsol": 0.045, "LDA": 0.04}, "at_the_fault_r2SCAN": {"energy_for_each_cell_of_the_plane_meV": -1.2, "area_of_that_cell_ang2": 16.29, "on_the_coarser_mesh_mJ_per_m2": -1.5, "expansion_along_the_normal_ang": 0.003, "before_relaxing_mJ_per_m2": -1.1, "layers_by_cubic_or_hexagonal_stacking": "ccccccchchcccccc", "nearest_inequivalent_atoms": [{"element": "Cd", "height_ang": -4.87, "stacking": "hexagonal", "neighbours_ang": "4 Se at 2.657", "bader_charge_e": 0.82}, {"element": "Se", "height_ang": -2.21, "stacking": "hexagonal", "neighbours_ang": "4 Cd at 2.655", "bader_charge_e": -0.82}, {"element": "Cd", "height_ang": -1.33, "stacking": "cubic", "neighbours_ang": "4 Se at 2.655", "bader_charge_e": 0.82}, {"element": "Se", "height_ang": 1.33, "stacking": "cubic", "neighbours_ang": "4 Cd at 2.657", "bader_charge_e": -0.82}, {"element": "Cd", "height_ang": 2.21, "stacking": "hexagonal", "neighbours_ang": "4 Se at 2.657", "bader_charge_e": 0.82}, {"element": "Se", "height_ang": 4.87, "stacking": "hexagonal", "neighbours_ang": "4 Cd at 2.655", "bader_charge_e": -0.82}]}, "perfect_crystal_r2SCAN": {"space_group": "F-43m (216)", "unstrained_cell_to_which_the_indices_refer": {"a_ang": 6.133, "b_ang": 6.133, "c_ang": 6.133, "alpha": 90.0, "beta": 90.0, "gamma": 90.0}, "bulk_modulus_at_fixed_shape_and_sites_GPa": 52, "unstrained_gap_eV": 1.05, "atoms": [{"element": "Se", "neighbours_ang": "4 Cd at 2.656", "bader_charge_e": -0.82}, {"element": "Cd", "neighbours_ang": "4 Se at 2.656", "bader_charge_e": 0.82}]}, "structure_r2SCAN": {"space_group": "P3m1 (156)", "cell_ang": [[4.337, 0.0, 0.0], [2.168, 3.756, 0.0], [0.0, 0.0, 56.659]], "atoms_ang": ["Cd 0.000 0.000 -0.002", "Se 0.000 0.000 2.654", "Cd 4.337 2.504 3.539", "Se 4.337 2.504 6.195", "Cd 2.168 1.252 7.080", "Se 2.168 1.252 9.736", "Cd 0.000 0.000 10.621", "Se 0.000 0.000 13.277", "Cd 4.337 2.504 14.162", "Se 4.337 2.504 16.819", "Cd 2.168 1.252 17.704", "Se 2.168 1.252 20.360", "Cd 0.000 0.000 21.245", "Se 0.000 0.000 23.900", "Cd 4.337 2.504 24.788", "Se 4.337 2.504 27.445", "Cd 0.000 0.000 28.328", "Se 0.000 0.000 30.983", "Cd 2.168 1.252 31.871", "Se 2.168 1.252 34.528", "Cd 0.000 0.000 35.411", "Se 0.000 0.000 38.067", "Cd 4.337 2.504 38.952", "Se 4.337 2.504 41.608", "Cd 2.168 1.252 42.493", "Se 2.168 1.252 45.149", "Cd 0.000 0.000 46.034", "Se 0.000 0.000 48.690", "Cd 4.337 2.504 49.575", "Se 4.337 2.504 52.231", "Cd 2.168 1.252 53.116", "Se 2.168 1.252 55.772"]}, "run_times": ["r²SCAN relaxation of the perfect crystal, in the DFT code (2 atoms): 11 s on 8 vCPUs (AMD EPYC).", "r²SCAN relaxation of a fault, with single points of it and of the perfect crystal, in the DFT code (32 atoms): 309 s on 16 vCPUs (Intel Xeon).", "HSE06 single points on r²SCAN's structures, in the DFT code (32 atoms): 987 s on 16 vCPUs (Intel Xeon).", "PBEsol search for the perfect crystal's volume, in the DFT code (2 atoms): 5 s on 8 vCPUs (AMD EPYC).", "PBEsol single points on r²SCAN's structures, in the DFT code (32 atoms): 187 s on 16 vCPUs (AMD EPYC).", "LDA search for the perfect crystal's volume, in the DFT code (2 atoms): 4 s on 8 vCPUs (AMD EPYC).", "LDA single points on r²SCAN's structures, in the DFT code (32 atoms): 456 s on 16 vCPUs (Intel Xeon).", "TASK single points on r²SCAN's structures, in the DFT code (32 atoms): 452 s on 16 vCPUs (AMD EPYC)."]}